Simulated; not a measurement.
{"series": "exchange with a surface group, as the site's atoms change (reaction: AsH₃(g) + Cl* → AsH₂* + HCl(g); crystal: Ge; face: (001)-2×1; cover of the other sites: Cl)", "what_changes": "the site's atoms", "about": "These values are gathered from the members' own records, and the series may have further members that aren't given here. A pair of members is compared in the methods that have both. The methods disagree on it if two put it in opposite orders, each by more than any stated margin, and it's otherwise too close to tell if one is within that margin. Signs are counted likewise. A percentage is null where the mean size is within the margin. Agreement between methods doesn't show that they're right.", "quantities": [{"quantity": "the adsorption energy, in eV", "methods_and_checks": [{"for": ["at a surface Ge atom"], "about": "Plane-wave PAW DFT on slabs in the DFT code, with no zero-point terms. A learned potential proposed the structures, r²SCAN+rVV10 converged them, and any other method is a single point on those. This sort of step hasn't been checked against measurements. Where 17 of our saddles' energies from the gas were set against experiments, mostly for small molecules on silicon and metals, r²SCAN+rVV10 was off by 0.38 eV on average (70% of their mean size), and too low in 16. On the same structures the error was 0.30 eV (55%) in rev-vdW-DF2, 0.28 eV (51%) in RPBE. RPBE has no dispersion term, so can put a state that dispersion binds, as it does a large adsorbed molecule, far too high. The methods' agreement is therefore also counted without it."}, {"for": ["at a surface Sn atom next to Ge"], "about": "Plane-wave PAW DFT on slabs in the DFT code, with no zero-point terms. A learned potential proposed the structures, r²SCAN+rVV10 converged them, and any other method is a single point on those. This sort of step hasn't been checked against measurements. Where 17 of our saddles' energies from the gas were set against experiments, mostly for small molecules on silicon and metals, r²SCAN+rVV10 was off by 0.38 eV on average (70% of their mean size), and too low in 16. On the same structures the error was 0.30 eV (55%) in rev-vdW-DF2, 0.28 eV (51%) in RPBE. RPBE has no dispersion term, so can put a state that dispersion binds, as it does a large adsorbed molecule, far too high. The methods' agreement is therefore also counted without it. A value “on a cluster” is a hybrid's on the slab, corrected to the named method on a cluster that is cut from it, and so isn't independent of that hybrid's."}], "members": [{"member": "at a surface Ge atom", "note": "Its own record lists a doubt. Its path starts with one bond already parted, for which no saddle was located.", "r²SCAN+rVV10": -0.14, "HSE06-D3(BJ)": -0.2, "rev-vdW-DF2": -0.13, "RPBE": 0.11, "ωB97M-V": -0.16}, {"member": "at a surface Sn atom next to Ge", "r²SCAN+rVV10": -0.21, "CCSD(T) on a cluster": -0.24, "HSE06-D3(BJ)": -0.28, "rev-vdW-DF2": -0.16, "RPBE": 0.39, "ωB97M-V": -0.26}], "agreement": {"margin": 0.03, "all methods but RPBE and CCSD(T) on a cluster": {"on_each_member's_sign": {"agree": 2, "disagree": 0}, "on_each_pair's_order": {"agree": 0, "disagree": 0, "too_close_to_tell": 1}}, "all methods": {"on_each_member's_sign": {"agree": 0, "disagree": 2}, "on_each_pair's_order": {"agree": 0, "disagree": 1}}, "HSE06-D3(BJ) against r²SCAN+rVV10": {"on_each_member's_sign": {"agree": 2, "disagree": 0}, "on_each_pair's_order": {"agree": 1, "disagree": 0}, "mean_difference": -0.065, "mean_absolute_difference_as_percent_of_the_mean_size": 37.1, "mean_absolute_difference_in_changes_between_members_as_percent_of_their_mean_size": 14.3}, "rev-vdW-DF2 against r²SCAN+rVV10": {"on_each_member's_sign": {"agree": 2, "disagree": 0}, "on_each_pair's_order": {"agree": 0, "disagree": 0, "too_close_to_tell": 1}, "mean_difference": 0.03, "mean_absolute_difference_as_percent_of_the_mean_size": 17.1, "mean_absolute_difference_in_changes_between_members_as_percent_of_their_mean_size": 57.1}, "ωB97M-V against r²SCAN+rVV10": {"on_each_member's_sign": {"agree": 2, "disagree": 0}, "on_each_pair's_order": {"agree": 1, "disagree": 0}, "mean_difference": -0.035, "mean_absolute_difference_as_percent_of_the_mean_size": 20.0, "mean_absolute_difference_in_changes_between_members_as_percent_of_their_mean_size": 42.9}, "RPBE against r²SCAN+rVV10": {"on_each_member's_sign": {"agree": 0, "disagree": 2}, "on_each_pair's_order": {"agree": 0, "disagree": 1}, "mean_difference": 0.425, "mean_absolute_difference_as_percent_of_the_mean_size": 242.9, "mean_absolute_difference_in_changes_between_members_as_percent_of_their_mean_size": 500.0}}}, {"quantity": "the reaction energy, in eV", "methods_and_checks": [{"for": ["at a surface Ge atom"], "about": "Plane-wave PAW DFT on slabs in the DFT code, with no zero-point terms. A learned potential proposed the structures, r²SCAN+rVV10 converged them, and any other method is a single point on those. This sort of step hasn't been checked against measurements. Where 17 of our saddles' energies from the gas were set against experiments, mostly for small molecules on silicon and metals, r²SCAN+rVV10 was off by 0.38 eV on average (70% of their mean size), and too low in 16. On the same structures the error was 0.30 eV (55%) in rev-vdW-DF2, 0.28 eV (51%) in RPBE. RPBE has no dispersion term, so can put a state that dispersion binds, as it does a large adsorbed molecule, far too high. The methods' agreement is therefore also counted without it."}, {"for": ["at a surface Sn atom next to Ge"], "about": "Plane-wave PAW DFT on slabs in the DFT code, with no zero-point terms. A learned potential proposed the structures, r²SCAN+rVV10 converged them, and any other method is a single point on those. This sort of step hasn't been checked against measurements. Where 17 of our saddles' energies from the gas were set against experiments, mostly for small molecules on silicon and metals, r²SCAN+rVV10 was off by 0.38 eV on average (70% of their mean size), and too low in 16. On the same structures the error was 0.30 eV (55%) in rev-vdW-DF2, 0.28 eV (51%) in RPBE. RPBE has no dispersion term, so can put a state that dispersion binds, as it does a large adsorbed molecule, far too high. The methods' agreement is therefore also counted without it. A value “on a cluster” is a hybrid's on the slab, corrected to the named method on a cluster that is cut from it, and so isn't independent of that hybrid's."}], "members": [{"member": "at a surface Ge atom", "note": "Its own record lists a doubt.", "r²SCAN+rVV10": -0.07, "HSE06-D3(BJ)": -0.22, "rev-vdW-DF2": -0.09, "RPBE": 0.04, "ωB97M-V": -0.13}, {"member": "at a surface Sn atom next to Ge", "r²SCAN+rVV10": -0.08, "CCSD(T) on a cluster": -0.19, "HSE06-D3(BJ)": -0.22, "rev-vdW-DF2": -0.12, "RPBE": -0.01, "ωB97M-V": -0.14}], "agreement": {"margin": 0.03, "all methods but RPBE and CCSD(T) on a cluster": {"on_each_member's_sign": {"agree": 2, "disagree": 0}, "on_each_pair's_order": {"agree": 0, "disagree": 0, "too_close_to_tell": 1}}, "all methods": {"on_each_member's_sign": {"agree": 0, "disagree": 1, "too_close_to_tell": 1}, "on_each_pair's_order": {"agree": 0, "disagree": 0, "too_close_to_tell": 1}}, "HSE06-D3(BJ) against r²SCAN+rVV10": {"on_each_member's_sign": {"agree": 2, "disagree": 0}, "on_each_pair's_order": {"agree": 0, "disagree": 0, "too_close_to_tell": 1}, "mean_difference": -0.145, "mean_absolute_difference_as_percent_of_the_mean_size": 193.3, "mean_absolute_difference_in_changes_between_members_as_percent_of_their_mean_size": null}, "rev-vdW-DF2 against r²SCAN+rVV10": {"on_each_member's_sign": {"agree": 2, "disagree": 0}, "on_each_pair's_order": {"agree": 0, "disagree": 0, "too_close_to_tell": 1}, "mean_difference": -0.03, "mean_absolute_difference_as_percent_of_the_mean_size": 40.0, "mean_absolute_difference_in_changes_between_members_as_percent_of_their_mean_size": null}, "ωB97M-V against r²SCAN+rVV10": {"on_each_member's_sign": {"agree": 2, "disagree": 0}, "on_each_pair's_order": {"agree": 0, "disagree": 0, "too_close_to_tell": 1}, "mean_difference": -0.06, "mean_absolute_difference_as_percent_of_the_mean_size": 80.0, "mean_absolute_difference_in_changes_between_members_as_percent_of_their_mean_size": null}, "RPBE against r²SCAN+rVV10": {"on_each_member's_sign": {"agree": 0, "disagree": 1, "too_close_to_tell": 1}, "on_each_pair's_order": {"agree": 0, "disagree": 0, "too_close_to_tell": 1}, "mean_difference": 0.09, "mean_absolute_difference_as_percent_of_the_mean_size": 120.0, "mean_absolute_difference_in_changes_between_members_as_percent_of_their_mean_size": null}}}]}